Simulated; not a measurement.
{"formula": "SrLuSi4N7", "space_group": "P6_3mc", "property": "refractive index and optical absorption", "method": {"name": "r²SCAN by independent particles, moved to HSE06's gap, without excitons, local fields, phonons or spin–orbit coupling", "program": "dft", "known_error": "In our tests on 54 crystals with direct gaps over 1.2 eV, it missed the refractive index measured below the gap by 3% on average, while Abbe numbers were about a quarter too high, and absorption near the edge was often only half the measured."}, "notes": ["The remaining notes are on the crystal's structure and ground state.", "The gap in r²SCAN is typically 20 to 30% too narrow, by our tests."], "structure": {"cell": {"a": 5.975, "c": 9.732}, "sites": [["Sr", "2b", "1/3", "2/3", 0], ["Lu", "2b", "1/3", "2/3", 0.3711], ["Si", "2a", 0, 0, 0.4468], ["Si", "6c", 0.1737, 0.8263, 0.6808], ["N", "2a", 0, 0, 0.2556], ["N", "6c", 0.1544, 0.8456, 0.5064], ["N", "6c", 0.4896, 0.5104, 0.7346]], "relaxed_in": "r²SCAN", "starting_structure": "a guess, made by putting other elements into another crystal's structure, and relaxing or resizing it with learned potentials"}, "values": {"refractive_index_at_long_wavelengths": 2.12, "electronic_permittivity": 4.51, "refractive_index_at_589_nm": 2.17, "refractive_index_at_589_nm_by_polarisation": {"across c": 2.16, "along c": 2.18}, "birefringence_at_long_wavelengths": 0.01, "birefringence_at_589_nm": 0.013, "abbe_number": 36, "onset_of_direct_absorption_at_1_per_μm_eV": 4.73, "onset_above_band_gap_eV": 0.41, "onset_of_direct_absorption_at_10_per_μm_eV": 5.38, "direct_absorption_at_589_nm_per_μm": 0, "efficiency_of_an_ideal_solar_cell_0.5_μm_thick_by_direct_absorption_percent": 0.0}, "ground_state": {"method": "r²SCAN", "program": "dft", "energy_above_hull_meV_per_atom": 0, "magnetic_order": "none"}, "notes_on_the_results": {"notes": ["Every transition is moved up by 0.74 eV, which makes the least direct gap 4.48 eV, as in HSE06. The band gap in HSE06 is 4.32 eV, and without phonons nothing is absorbed between the two.", "The transition across r²SCAN's least direct gap, at Γ, is forbidden or nearly so: its Kane energy 2|p|²/m is under 0.01 eV. The first transition at that point whose mean Kane energy is 1 eV or more lies 0.43 eV higher.", "Some polarisation reaches 1 per μm at 4.69 eV, and at 5.01 eV all of them do, a spread of 0.32 eV. By axis, it is first reached at 5.01 eV across c and 4.69 eV along c.", "Up to 11 eV, the mean ε₂, smoothed by 0.1 eV, has a peak of 5.8 at 9.2 eV.", "The onsets share the error of HSE06's gap. In our tests on crystals other than halides to which it gave 4 to 6 eV, HSE06 missed 14 measured band gaps by 0.4 eV on average, nearly always too narrow, and 28 edges of absorption by as much, either way."]}, "run_times": {"this_property": ["HSE06 single point with band energies (26 atoms, 32 k-points, bands at 2 k-points): 52 s on 16 vCPUs (AMD EPYC).", "r²SCAN single point with independent-particle optics (26 atoms, 75 k-points, 176 bands, k·p interpolation between the k-points): 83 s on 4 vCPUs (Intel Xeon).", "r²SCAN single point with independent-particle optics (26 atoms, 75 k-points, 1 k-point for the optics, 62 empty bands): 31 s on 4 vCPUs (Intel Xeon).", "Together these used 21 vCPU-minutes."]}}